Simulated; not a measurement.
{"formula": "NaLiGeBr4", "space_group": "Imma", "property": "relaxed structure and formation energy", "method": {"name": "r²SCAN+rVV10", "program": "dft"}, "notes": ["A learned potential took the relaxation's first steps, and DFT finished it. No distortion of lower symmetry was looked for, except any that an order of spins or orbitals brings, so the crystal may be unstable against one.", "The hull is built from a list of measured and predicted phases of these elements, in the same method. Most of those were relaxed by a learned potential and then loosely by DFT, which in a few left the potential's cell as it was.", "A label such as Br1 counts that element's sites, in the structure's order.", "The formation energy is relative to bcc Na, bcc Li, diamond Ge and solid Br₂.", "Our list of phases has no other structure of this formula, so none was compared.", "The gap of a halide in r²SCAN+rVV10 is typically 25 to 35% too narrow, by our tests."], "structure": {"cell": {"a": 8.086, "b": 8.17, "c": 11.615}, "sites": [["Na", "4c", 0.25, 0.25, 0.25], ["Li", "4e", 0, 0.25, 0.6401], ["Ge", "4a", 0, 0, 0], ["Br", "8h", 0, 0.002, 0.2398], ["Br", "8i", 0.2442, 0.25, 0.9981]], "relaxed_in": "r²SCAN+rVV10", "before_relaxation": {"source": "a calculated one from the Alexandria database", "space_group": "Imma", "cell": {"a": 8.275, "b": 8.337, "c": 11.813}, "sites": [["Na", "4c", 0.25, 0.25, 0.25], ["Li", "4e", 0, 0.25, 0.6408], ["Ge", "4a", 0, 0, 0], ["Br", "8h", 0, 0.0023, 0.2387], ["Br", "8i", 0.2398, 0.25, 0.9967]]}}, "values": {"formation_energy_eV_per_atom": -1.223, "energy_above_hull_meV_per_atom": 28, "cohesive_energy_eV_per_atom": 3.04, "band_gap_eV": 2.88, "gap_is_direct": false, "least_direct_gap_eV": 3.22, "density_g_per_cm3": 3.65, "volume_Å3_per_atom": 27.4, "magnetic_order": "none", "dimensions_of_bonding": 3, "is_polar": false, "nearest_neighbours_Å": {"Li–Br": 2.49, "Ge–Br": 2.79, "Na–Br": 2.86}, "neighbours": {"Na": "6 Br (4 at 2.86 and 2 at 2.93 Å) [NaBr₆ octahedron, angles 87 to 93°]", "Li": "4 Br (2 at 2.49 and 2 at 2.62 Å) [LiBr₄ tetrahedron, angles 104 to 112°]", "Ge": "6 Br (2 at 2.79 and 4 at 2.84 Å) [GeBr₆ octahedron]", "Br1": "1 Li at 2.49 Å, 1 Ge at 2.79 Å and 2 Na at 2.86 Å", "Br2": "1 Li at 2.62 Å, 2 Ge at 2.84 Å and 1 Na at 2.93 Å"}, "lowest_mixture_of_other_formulas": [{"formula": "GeBr2", "space_group": "P2_1/c", "share_of_atoms": 0.429, "formation_energy_eV_per_atom": -0.563, "structure_is_from": "the Materials Project"}, {"formula": "LiBr", "space_group": "Fm-3m", "share_of_atoms": 0.286, "formation_energy_eV_per_atom": -1.736, "structure_is_from": "the Materials Project"}, {"formula": "NaBr", "space_group": "Fm-3m", "share_of_atoms": 0.286, "formation_energy_eV_per_atom": -1.8, "structure_is_from": "the Materials Project"}], "energy_above_that_mixture_meV_per_atom": 28}, "notes_on_the_results": {"notes": ["Through its 6 Br, Na shares edges with 2 Na and 4 Ge, and corners with 6 Li. Through its 4 Br, Li shares corners with 6 Na and 6 Ge. Through its 6 Br, Ge shares edges with 4 Na and 2 Ge, and corners with 6 Li.", "No moments survive from a start with parallel spins.", "The band gap is indirect, from the zone-boundary point k = (0, 0, 1) to the zone-boundary point k = (0.5, 0, 0.5). The least direct gap lies at the zone-boundary point k = (0.5, 0, 0.5). Here k is in the reciprocal axes of the conventional cell."], "on_the_method": {"known_error": "On compounds with a large volume per atom in our tests, it missed measured formation enthalpies by 0.06 eV per atom and volumes by 1.7% on average. Its competing phases and elements may have used any of our builds. Put on one zero, their energies agreed within 0.13 meV per atom in nine of ten, but about one magnetic run in fifty ended in another state."}}, "run_times": {"relaxation_and_ground_state": ["The learned potential PET-MAD, first guess at the structure, which DFT may not use (14 atoms): 12 s on 4 vCPUs (AMD EPYC).", "r²SCAN+rVV10 single point (14 atoms, 3×3×3 k-mesh, spin-polarised): 8 s on 4 vCPUs (AMD EPYC).", "r²SCAN+rVV10 single point (14 atoms, 5×5×5 k-mesh): 3 s on 16 vCPUs (AMD EPYC).", "r²SCAN+rVV10 relaxation (14 atoms, 3×3×3 k-mesh, 5 steps): 6 s on 16 vCPUs (Intel Xeon).", "r²SCAN+rVV10 single point with band energies, 2 runs (14 atoms, 3×3×3 k-mesh): 5 s (bands at 55 k-points) and 8 s (bands at 49 k-points) on 16 vCPUs (Intel Xeon).", "r²SCAN+rVV10 single point with band energies (14 atoms, 3×3×3 k-mesh, bands at 15 k-points): 8 s on 4 vCPUs (AMD EPYC).", "Together these used 7.7 vCPU-minutes."]}}